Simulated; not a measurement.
{"material": "Sb(0001) on WC-ended W₂C(110) (ζ-Fe₂N structure)", "family": "metal films on conducting carbides and nitrides", "design": {"metal": "Sb(0001)", "substrate": "W2C(110):WC"}, "interface": "Sb(0001) on WC-ended W₂C(110) (ζ-Fe₂N structure)", "metal_structure": "α-arsenic", "model": "A clean film on a clean face, at 0 K. It is strained to a common cell with at least six of its atoms to a layer, and never to a smaller one or a multiple of that, even where the two lattices match, so it usually meets the face at many different sites. The work of adhesion is the work to part them, or twice the metal's surface energy if that is less. The contact angle follows from it by the Young–Dupré equation.", "method": "r²SCAN+rVV10 with PAW at 450 eV, in the DFT code. The learned potential PET-MAD searched for the face's reconstruction and the film's placing, and DFT relaxed the lowest that it found, with the ceramic's lower half held and the film's outer layers rigid. There is no dipole correction. Each material's crystal and surface energy, and an insulator's band edges, were calculated once beforehand, and aren't among this design's timed runs.", "check_against_measurements": {"summary": "The work of adhesion was compared with published wetting, mostly read at second hand (Samsonov 1980, Xiao 1996, Nicholas 1998, Frage 2002, and others). Nearly all is of liquid drops, whose works were divided by 0.78, the median ratio of the liquids' measured tensions to the calculated surface energies. Only six pairs on these crystals were scored, too few for a verdict. Changes between Ag, Cu, Co and Ni on TiN were 0.89 J/m² off, against 1.68 for predicting none. The one change of substrate was 2.7 J/m² off, against a single doubtful angle for Co on ZrN, so the least change is supported only for a change of metal. On TiN and TiC, Ag, Cu, Co and Sn came out 0.5 to 1.2 J/m² too high. Pairs that reacted in the laboratory or were disputed were left out, though some are allowed here, such as Co on TiC. The angle was not scored, and the height is unchecked. Those six are all on the rock salt structure. Two that were found later, Cu on Mo₂C and Ag on Ti₂SnC, were missed by 0.1 and 0.2 J/m². The second was calculated to wet fully, so its value is just twice silver's surface energy. The other structures are unchecked, as are films of Sb, Bi and compounds.", "properties": {"work of adhesion": {"bar": "missed, with an error in a change of 1.30 J/m² where at most 0.45 was allowed, on 4 independent changes where 8 were needed", "least_change_taken_as_resolved": "1.5 J/m²"}}}, "known_limit": "The work to part is the strained film's, while the metal's surface energy is the unstrained one. The contact angle, the cap on the work of adhesion and any interface energy therefore mix the two, and may be biased where the strain changes the film's area by over 5%, as it does in this cell. The size of that bias wasn't calculated.", "warnings": ["This face's ending names its highest atoms, or an ionic crystal's highest cation, which needn't make up its whole outer plane.", "To fit the cell, the film is strained by over 7% in one direction, far more than a thick film would hold. The work to part is that strained film's, while the metal's surface energy, which sets the contact angle and caps the work of adhesion, is the unstrained one."], "work_of_adhesion_J_per_m2": 0.6, "work_to_part_J_per_m2": 1.46, "work_to_part_before_sides_relax_J_per_m2": 1.89, "work_to_part_by_PET_MAD_J_per_m2": 0.98, "given_back_as_sides_relax_J_per_m2": {"film": 0.29, "ceramic": 0.14}, "contact_angle_degrees": 0, "metal_surface_energy_J_per_m2": 0.3, "ceramic_surface_energy_mean_of_both_faces_J_per_m2": 3.34, "first_layer_above_highest_ceramic_atom_angstrom": 2.23, "first_layer_to_nearest_ceramic_atom": {"Sb–W": {"least_angstrom": 2.72, "mean_angstrom": 2.78, "film_atoms": 8, "film_atoms_near_the_least": 8, "near_means_within_angstrom": 0.35}, "Sb–C": {"least_angstrom": 3.01, "mean_angstrom": 3.2, "film_atoms": 8, "film_atoms_near_the_least": 6, "near_means_within_angstrom": 0.35}}, "in_the_top_angstrom_of_a_cell_of_the_bare_face": "2 C and 2 W", "area_angstrom2": 119.7, "film_principal_strains": [0.0244, -0.0997], "angle_as_laid_between_film_shortest_in_plane_bond_and_face_shortest_repeat_degrees": 0.0, "k_mesh": [3, 2, 1], "crystals": ["W₂C is indexed in Pbcn, with a = 4.710 Å, b = 6.064 Å, c = 5.195 Å, as DFT relaxed it. It started from the Materials Project's entry mp-2034, which PET-MAD relaxed first.", "Sb is indexed in R-3m, with a = 4.328 Å, c = 11.344 Å, as DFT relaxed it. It started from the Crystallography Open Database's entry 9009655, which PET-MAD relaxed first."], "structure_relaxed_by_PET_MAD": {"cell_angstrom": [[-7.679, 0.0, 0.0], [0.0, -15.585, 0.0], [0.0, 0.0, 32.991]], "elements": ["W", "W", "W", "W", "W", "W", "C", "C", "C", "C", "C", "C", "C", "C", "C", "C", "C", "C", "W", "W", "W", "W", "W", "W", "W", "W", "W", "W", "W", "W", "W", "W", "W", "W", "W", "W", "W", "W", "W", "W", "W", "W", "C", "C", "C", "C", "C", "C", "C", "C", "C", "C", "C", "C", "W", "W", "W", "W", "W", "W", "W", "W", "W", "W", "W", "W", "W", "W", "W", "W", "W", "W", "W", "W", "W", "W", "W", "W", "C", "C", "C", "C", "C", "C", "C", "C", "C", "C", "C", "C", "W", "W", "W", "W", "W", "W", "W", "W", "W", "W", "W", "W", "W", "W", "W", "W", "W", "W", "Sb", "Sb", "Sb", "Sb", "Sb", "Sb", "Sb", "Sb", "Sb", "Sb", "Sb", "Sb", "Sb", "Sb", "Sb", "Sb", "Sb", "Sb", "Sb", "Sb", "Sb", "Sb", "Sb", "Sb", "Sb", "Sb", "Sb", "Sb", "Sb", "Sb", "Sb", "Sb", "Sb", "Sb", "Sb", "Sb", "Sb", "Sb", "Sb", "Sb", "Sb", "Sb", "Sb", "Sb", "Sb", "Sb", "Sb", "Sb"], "positions_angstrom": [[-4.642, -8.372, 5.8], [-4.642, -3.177, 5.8], [-4.642, -13.567, 5.8], [-0.802, -9.812, 5.801], [-0.802, -4.616, 5.801], [-0.802, -15.007, 5.801], [-6.541, -9.176, 5.5], [-6.541, -3.981, 5.5], [-6.541, -14.371, 5.5], [-2.702, -9.008, 5.501], [-2.702, -3.813, 5.501], [-2.702, -14.203, 5.501], [-4.028, -6.5, 6.342], [-4.028, -1.305, 6.342], [-4.028, -11.696, 6.342], [-0.188, -6.488, 6.342], [-0.188, -1.293, 6.342], [-0.188, -11.684, 6.342], [-5.946, -5.66, 6.638], [-5.946, -0.465, 6.638], [-5.946, -10.856, 6.638], [-2.106, -7.328, 6.638], [-2.106, -2.133, 6.638], [-2.106, -12.524, 6.638], [-3.294, -10.022, 7.41], [-3.294, -4.827, 7.41], [-3.294, -15.217, 7.41], [-7.132, -8.162, 7.411], [-7.132, -2.967, 7.411], [-7.132, -13.358, 7.411], [-4.407, -7.373, 8.35], [-4.407, -2.178, 8.35], [-4.407, -12.568, 8.35], [-0.568, -5.616, 8.35], [-0.568, -0.42, 8.35], [-0.568, -10.811, 8.35], [-5.637, -9.985, 9.237], [-5.637, -4.79, 9.237], [-5.637, -15.181, 9.237], [-1.797, -8.198, 9.237], [-1.797, -3.002, 9.237], [-1.797, -13.393, 9.237], [-3.704, -9.118, 9.292], [-3.704, -3.923, 9.292], [-3.704, -14.313, 9.292], [-7.544, -9.065, 9.292], [-7.544, -3.87, 9.292], [-7.544, -14.261, 9.292], [-1.036, -6.494, 10.202], [-1.036, -1.299, 10.202], [-1.036, -11.689, 10.202], [-4.876, -6.494, 10.202], [-4.876, -1.299, 10.202], [-4.876, -11.689, 10.202], [-2.965, -5.617, 10.249], [-2.965, -0.422, 10.249], [-2.965, -10.812, 10.249], [-6.804, -7.371, 10.249], [-6.804, -2.176, 10.249], [-6.804, -12.566, 10.249], [-0.295, -9.974, 11.187], [-0.291, -4.781, 11.182], [-0.284, -15.17, 11.184], [-4.136, -8.211, 11.184], [-4.125, -3.014, 11.184], [-4.128, -13.401, 11.179], [-1.574, -7.371, 12.06], [-1.552, -2.172, 12.069], [-1.547, -12.564, 12.054], [-5.381, -5.621, 12.055], [-5.388, -0.426, 12.065], [-5.41, -10.815, 12.057], [-2.741, -10.039, 12.991], [-2.707, -4.845, 13.024], [-2.713, -15.216, 12.966], [-6.58, -8.148, 12.991], [-6.551, -2.966, 12.968], [-6.546, -13.331, 13.016], [-0.807, -9.104, 12.996], [-0.779, -3.917, 12.995], [-0.775, -14.295, 12.992], [-4.65, -9.086, 12.996], [-4.618, -3.887, 12.995], [-4.621, -14.265, 12.99], [-4.359, -6.353, 15.714], [-4.296, -1.148, 15.737], [-4.349, -11.591, 15.747], [-0.508, -6.603, 15.743], [-0.457, -1.44, 15.739], [-0.518, -11.847, 15.724], [-7.622, -5.67, 13.933], [-7.611, -0.436, 13.93], [-7.667, -10.828, 13.955], [-3.831, -7.36, 13.943], [-3.765, -2.158, 13.931], [-3.773, -12.517, 13.936], [-5.222, -9.925, 14.778], [-5.232, -4.715, 14.76], [-5.169, -15.102, 14.762], [-1.38, -8.276, 14.782], [-1.322, -3.078, 14.773], [-1.386, -13.474, 14.759], [-6.188, -7.298, 15.641], [-6.124, -2.069, 15.56], [-6.186, -12.508, 15.59], [-2.354, -5.702, 15.589], [-2.29, -0.519, 15.569], [-2.349, -10.903, 15.654], [-6.094, -6.149, 18.181], [-9.856, -4.082, 17.821], [-6.053, -9.759, 17.568], [-9.872, -8.382, 17.563], [-6.09, -13.925, 17.959], [-9.95, -11.948, 18.235], [-6.128, -17.89, 18.275], [-9.978, -15.8, 18.278], [-11.115, -6.237, 19.351], [-7.598, -4.234, 19.706], [-11.484, -9.862, 19.458], [-7.622, -8.219, 19.451], [-11.44, -13.88, 19.742], [-7.35, -11.82, 19.512], [-11.294, -17.943, 19.669], [-7.465, -15.779, 19.68], [-9.026, -6.129, 22.199], [-5.187, -4.181, 22.199], [-9.026, -10.025, 22.199], [-5.187, -8.077, 22.199], [-9.026, -13.922, 22.199], [-5.187, -11.973, 22.199], [-9.026, -17.818, 22.199], [-5.187, -15.87, 22.199], [-6.466, -6.129, 23.71], [-10.306, -4.181, 23.71], [-6.466, -10.025, 23.71], [-10.306, -8.077, 23.71], [-6.466, -13.922, 23.71], [-10.306, -11.974, 23.71], [-6.466, -17.818, 23.71], [-10.306, -15.87, 23.71], [-11.586, -6.129, 25.981], [-7.746, -4.181, 25.981], [-11.586, -10.025, 25.981], [-7.746, -8.077, 25.981], [-11.586, -13.922, 25.981], [-7.746, -11.974, 25.981], [-11.586, -17.818, 25.981], [-7.746, -15.87, 25.981], [-9.026, -6.129, 27.491], [-5.187, -4.181, 27.491], [-9.026, -10.025, 27.491], [-5.187, -8.077, 27.491], [-9.026, -13.922, 27.491], [-5.187, -11.973, 27.491], [-9.026, -17.818, 27.491], [-5.187, -15.87, 27.491]]}, "structure_relaxed_by_DFT": {"cell_angstrom": [[-7.679, 0.0, 0.0], [0.0, -15.585, 0.0], [0.0, 0.0, 32.991]], "elements": ["W", "W", "W", "W", "W", "W", "C", "C", "C", "C", "C", "C", "C", "C", "C", "C", "C", "C", "W", "W", "W", "W", "W", "W", "W", "W", "W", "W", "W", "W", "W", "W", "W", "W", "W", "W", "W", "W", "W", "W", "W", "W", "C", "C", "C", "C", "C", "C", "C", "C", "C", "C", "C", "C", "W", "W", "W", "W", "W", "W", "W", "W", "W", "W", "W", "W", "W", "W", "W", "W", "W", "W", "W", "W", "W", "W", "W", "W", "C", "C", "C", "C", "C", "C", "C", "C", "C", "C", "C", "C", "W", "W", "W", "W", "W", "W", "W", "W", "W", "W", "W", "W", "W", "W", "W", "W", "W", "W", "Sb", "Sb", "Sb", "Sb", "Sb", "Sb", "Sb", "Sb", "Sb", "Sb", "Sb", "Sb", "Sb", "Sb", "Sb", "Sb", "Sb", "Sb", "Sb", "Sb", "Sb", "Sb", "Sb", "Sb", "Sb", "Sb", "Sb", "Sb", "Sb", "Sb", "Sb", "Sb", "Sb", "Sb", "Sb", "Sb", "Sb", "Sb", "Sb", "Sb", "Sb", "Sb", "Sb", "Sb", "Sb", "Sb", "Sb", "Sb"], "positions_angstrom": [[-4.642, -8.372, 5.8], [-4.642, -3.177, 5.8], [-4.642, -13.567, 5.8], [-0.802, -9.812, 5.801], [-0.802, -4.616, 5.801], [-0.802, -15.007, 5.801], [-6.541, -9.176, 5.5], [-6.541, -3.981, 5.5], [-6.541, -14.371, 5.5], [-2.702, -9.008, 5.501], [-2.702, -3.813, 5.501], [-2.702, -14.203, 5.501], [-4.028, -6.5, 6.342], [-4.028, -1.305, 6.342], [-4.028, -11.696, 6.342], [-0.188, -6.488, 6.342], [-0.188, -1.293, 6.342], [-0.188, -11.684, 6.342], [-5.946, -5.66, 6.638], [-5.946, -0.465, 6.638], [-5.946, -10.856, 6.638], [-2.106, -7.328, 6.638], [-2.106, -2.133, 6.638], [-2.106, -12.524, 6.638], [-3.294, -10.022, 7.41], [-3.294, -4.827, 7.41], [-3.294, -15.217, 7.41], [-7.132, -8.162, 7.411], [-7.132, -2.967, 7.411], [-7.132, -13.358, 7.411], [-4.407, -7.373, 8.35], [-4.407, -2.178, 8.35], [-4.407, -12.568, 8.35], [-0.568, -5.616, 8.35], [-0.568, -0.42, 8.35], [-0.568, -10.811, 8.35], [-5.637, -9.985, 9.237], [-5.637, -4.79, 9.237], [-5.637, -15.181, 9.237], [-1.797, -8.198, 9.237], [-1.797, -3.002, 9.237], [-1.797, -13.393, 9.237], [-3.704, -9.118, 9.292], [-3.704, -3.923, 9.292], [-3.704, -14.313, 9.292], [-7.544, -9.065, 9.292], [-7.544, -3.87, 9.292], [-7.544, -14.261, 9.292], [-1.036, -6.494, 10.202], [-1.036, -1.299, 10.202], [-1.036, -11.689, 10.202], [-4.876, -6.494, 10.202], [-4.876, -1.299, 10.202], [-4.876, -11.689, 10.202], [-2.965, -5.617, 10.249], [-2.965, -0.422, 10.249], [-2.965, -10.812, 10.249], [-6.804, -7.371, 10.249], [-6.804, -2.176, 10.249], [-6.804, -12.566, 10.249], [-0.271, -9.982, 11.154], [-0.299, -4.779, 11.168], [-0.29, -15.166, 11.165], [-4.112, -8.203, 11.153], [-4.13, -3.017, 11.166], [-4.139, -13.404, 11.167], [-1.579, -7.351, 12.064], [-1.586, -2.149, 12.079], [-1.585, -12.54, 12.073], [-5.423, -5.641, 12.073], [-5.426, -0.446, 12.077], [-5.418, -10.831, 12.062], [-2.715, -10.026, 12.981], [-2.736, -4.845, 12.979], [-2.743, -15.208, 12.984], [-6.555, -8.159, 12.98], [-6.581, -2.976, 12.985], [-6.576, -13.337, 12.978], [-0.793, -9.107, 12.94], [-0.813, -3.913, 12.983], [-0.812, -14.286, 12.971], [-4.631, -9.078, 12.939], [-4.65, -3.896, 12.973], [-4.652, -14.268, 12.982], [-4.398, -6.39, 15.715], [-4.483, -1.134, 15.713], [-4.317, -11.604, 15.739], [-0.473, -6.58, 15.735], [-0.644, -1.459, 15.715], [-0.564, -11.798, 15.717], [-7.624, -5.642, 13.939], [-7.679, -0.448, 13.942], [-7.644, -10.848, 13.911], [-3.806, -7.336, 13.905], [-3.84, -2.148, 13.942], [-3.784, -12.538, 13.942], [-5.139, -9.925, 14.723], [-5.21, -4.748, 14.743], [-5.287, -15.057, 14.751], [-1.296, -8.263, 14.726], [-1.446, -3.12, 14.752], [-1.372, -13.437, 14.741], [-6.153, -7.38, 15.633], [-6.256, -2.09, 15.504], [-6.173, -12.417, 15.632], [-2.334, -5.773, 15.629], [-2.416, -0.503, 15.506], [-2.315, -10.8, 15.639], [-6.546, -6.388, 18.271], [-10.372, -4.526, 18.05], [-6.22, -9.724, 17.327], [-10.065, -8.422, 17.315], [-6.533, -13.639, 18.07], [-10.38, -11.743, 18.291], [-6.498, -17.993, 18.197], [-10.338, -15.739, 18.195], [-11.887, -6.237, 19.905], [-7.988, -4.355, 19.679], [-11.83, -9.416, 19.363], [-7.994, -8.686, 19.361], [-11.819, -13.787, 19.688], [-8.017, -11.883, 19.885], [-11.627, -17.964, 19.56], [-7.793, -15.778, 19.568], [-9.514, -6.148, 22.149], [-5.675, -4.2, 22.149], [-9.514, -10.044, 22.149], [-5.675, -8.096, 22.149], [-9.514, -13.941, 22.149], [-5.675, -11.993, 22.149], [-9.514, -17.837, 22.149], [-5.675, -15.889, 22.149], [-6.955, -6.148, 23.659], [-10.794, -4.2, 23.659], [-6.955, -10.044, 23.659], [-10.794, -8.096, 23.659], [-6.955, -13.941, 23.659], [-10.794, -11.993, 23.659], [-6.955, -17.837, 23.659], [-10.794, -15.889, 23.659], [-12.074, -6.148, 25.93], [-8.235, -4.2, 25.93], [-12.074, -10.044, 25.93], [-8.235, -8.096, 25.93], [-12.074, -13.941, 25.93], [-8.235, -11.993, 25.93], [-12.074, -17.837, 25.93], [-8.235, -15.889, 25.93], [-9.514, -6.148, 27.44], [-5.675, -4.2, 27.44], [-9.514, -10.044, 27.44], [-5.675, -8.096, 27.44], [-9.514, -13.941, 27.44], [-5.675, -11.993, 27.44], [-9.514, -17.837, 27.44], [-5.675, -15.889, 27.44]]}, "work_of_adhesion_is_capped": "The calculated work to part is larger than the metal's own work of cohesion, so the work of adhesion is the latter. The work to part is the interface's, and a margin of under about 0.1 J/m² doesn't settle which would break first.", "run_times": ["search of a film's placings with PET-MAD (156 atoms): 118 s on 16 vCPUs (AMD EPYC).", "r²SCAN+rVV10 relaxation of a slab, 5 runs (48 to 156 atoms): 48 to 3,407 s each on 16 vCPUs (AMD EPYC, Intel Xeon)."]}